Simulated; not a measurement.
{"material": "amorphous B₀.₉Al₀.₁O₁.₅ on Ge", "family": "amorphous insulators on silicon, germanium and other cubic channels", "design": {"channel": "Ge", "host": "B", "guest": "Al", "share": 0.1, "nitrogen": 0}, "what": "one periodic stack of amorphous B₀.₉Al₀.₁O₁.₅ and Ge(001), with two interfaces", "formula": "Al6B58Ge88O112", "method": "A stack is periodic, with two abrupt interfaces on Ge(001), and has no native oxide, interlayer, hydrogen or fixed charge. The insulator has just enough extra anions to take the electrons of the faces' cut bonds. The insulator was melted and quenched between the faces by the learned potential PET-MAD, with every mass set to 25 u, under restraints that keep the channel whole, its back bonds free of anions, the anions apart and the film unpolarised. Then r²SCAN relaxed it for up to about eight steps at one k-point, with the channel's inner planes held, and lined up the two sides by the potentials at their atoms. The insulator's edges are medians over 6 cells of the glass alone, which PET-MAD quenched and r²SCAN relaxed. They are from PBE0 with 1/ε∞ of exact exchange, in one snapshot of PET-MAD's zero-point and 300 K vibrations. The channel's edges are HSE06's at r²SCAN's lattice, with the valence edge raised as spin–orbit coupling raises r²SCAN's. The code is our DFT code, but for the channel's lattice and spin–orbit shift and the glass's ε∞, which are VASP's.", "check_against_measurements": {"summary": "This method failed its check, against internal photoemission from one group on 12 channels and photoemission from seven groups on silicon. Between channels, a change in the insulator's conduction edge over the channel's valence edge was 0.68 eV off (root mean square), where 0.5 was allowed and predicting no change gives 0.70. A change of insulator was 0.69 eV off for electrons, against 0.64, and 0.87 for holes, against 0.92. Without silica, both were about twice as far off as predicting no change. Against internal photoemission, the conduction edges of insulators other than silica lay 0.5 eV too low on silicon, on average, and 0.5 eV too high on germanium. Barriers for holes were 0.7 eV too high on average, and Al₂O₃'s and HfO₂'s on silicon 0.9 to 2.3 eV too high. Nine of the alloy channels weren't compared, SiGe among them. The channel's gap, which the barrier for electrons subtracts, is unchecked, as are the density, the permittivity and the bonds.", "properties": {}}, "caveats": ["The potential feels no long-range field, and it sets where the ions near the interface end up, and so the interface's dipole. Melting eight pairs again in r²SCAN moved their mean barriers by up to 0.7 eV, and the standard errors leave that out.", "A stack has a gap if r²SCAN gives it over 0.3 eV at its one k-point. The others are averaged in, and the mean is unsound if they are the majority.", "By our own rule, a cell is partly crystallised if its cations' strongest Bragg peak is over half a perfect crystal's. Glassy ones have 0.15 to 0.4 of it, and some lie between.", "The hybrid's gaps of these glasses can miss those of real films by about 2 eV either way. Silica's is 9.9 eV against a measured 8.9 (Afanas'ev and Stesmans, 2000)."], "this_stack": {"electron_barrier_ev": 3.993, "hole_barrier_ev": 5.421, "r2scan_gap_at_one_k_point_ev": 0.902}, "mean_of_all_stacks": {"electron_barrier_ev": 5.152, "hole_barrier_ev": 4.262, "percent_with_a_gap": 50.0}, "partly_crystallised": false, "strongest_bragg_peak_of_the_cations": 0.186, "mean_atom_of_the_channel_faces": {"bonds_to_insulator_anions": 2.0, "bonds_to_insulator_cations": 0.0, "bonds_along_the_face": 0.0, "share_with_under_four_bonds": 0.0}, "largest_force_left_ev_angstrom": 0.123, "quench_ps": 13.8, "structure_from_learned_potential": {"lattice_angstrom": [[11.361, 0.0, 0.0], [0.0, 11.361, 0.0], [0.0, 0.0, 36.02]], "sites_fractional": [["Ge", 0.0479, 0.0116, 0.3959], ["Ge", 0.2425, 0.2296, 0.3955], ["Ge", 0.9751, 0.473, 0.3998], ["Ge", 0.2755, 0.7904, 0.3945], ["Ge", 0.4969, 0.9845, 0.3967], ["Ge", 0.77, 0.2633, 0.3934], ["Ge", 0.5303, 0.5195, 0.3954], ["Ge", 0.7402, 0.7251, 0.3897], ["Ge", 0.125, 0.3728, 0.359], ["Ge", 0.3845, 0.1246, 0.3566], ["Ge", 0.1396, 0.8821, 0.3506], ["Ge", 0.3753, 0.6267, 0.3596], ["Ge", 0.6318, 0.3768, 0.3547], ["Ge", 0.8873, 0.1175, 0.359], ["Ge", 0.6299, 0.8743, 0.3551], ["Ge", 0.8837, 0.615, 0.3548], ["Ge", 0.0022, 0.2496, 0.3174], ["Ge", 0.2604, 0.009, 0.3138], ["Ge", 0.0037, 0.7506, 0.3167], ["Ge", 0.2489, 0.5013, 0.3188], ["Ge", 0.5029, 0.2527, 0.3168], ["Ge", 0.7548, 0.0022, 0.3174], ["Ge", 0.4988, 0.7497, 0.317], ["Ge", 0.7536, 0.5006, 0.3147], ["Ge", 0.125, 0.125, 0.276], ["Ge", 0.375, 0.375, 0.276], ["Ge", 0.125, 0.625, 0.276], ["Ge", 0.375, 0.875, 0.276], ["Ge", 0.625, 0.125, 0.276], ["Ge", 0.875, 0.375, 0.276], ["Ge", 0.625, 0.625, 0.276], ["Ge", 0.875, 0.875, 0.276], ["Ge", 0.0, 0.0, 0.2366], ["Ge", 0.25, 0.25, 0.2366], ["Ge", 0.0, 0.5, 0.2366], ["Ge", 0.25, 0.75, 0.2366], ["Ge", 0.5, 0.0, 0.2366], ["Ge", 0.75, 0.25, 0.2366], ["Ge", 0.5, 0.5, 0.2366], ["Ge", 0.75, 0.75, 0.2366], ["Ge", 0.125, 0.375, 0.1971], ["Ge", 0.375, 0.125, 0.1971], ["Ge", 0.125, 0.875, 0.1971], ["Ge", 0.375, 0.625, 0.1971], ["Ge", 0.625, 0.375, 0.1971], ["Ge", 0.875, 0.125, 0.1971], ["Ge", 0.625, 0.875, 0.1971], ["Ge", 0.875, 0.625, 0.1971], ["Ge", 0.0, 0.25, 0.1577], ["Ge", 0.25, 0.0, 0.1577], ["Ge", 0.0, 0.75, 0.1577], ["Ge", 0.25, 0.5, 0.1577], ["Ge", 0.5, 0.25, 0.1577], ["Ge", 0.75, 0.0, 0.1577], ["Ge", 0.5, 0.75, 0.1577], ["Ge", 0.75, 0.5, 0.1577], ["Ge", 0.125, 0.125, 0.1183], ["Ge", 0.375, 0.375, 0.1183], ["Ge", 0.125, 0.625, 0.1183], ["Ge", 0.375, 0.875, 0.1183], ["Ge", 0.625, 0.125, 0.1183], ["Ge", 0.875, 0.375, 0.1183], ["Ge", 0.625, 0.625, 0.1183], ["Ge", 0.875, 0.875, 0.1183], ["Ge", 0.998, 0.0055, 0.0785], ["Ge", 0.2504, 0.2479, 0.0766], ["Ge", 0.0029, 0.4963, 0.0786], ["Ge", 0.2512, 0.7476, 0.0801], ["Ge", 0.5, 0.0051, 0.0778], ["Ge", 0.7479, 0.2522, 0.077], ["Ge", 0.4972, 0.5052, 0.0806], ["Ge", 0.7487, 0.75, 0.0811], ["Ge", 0.1254, 0.3748, 0.0368], ["Ge", 0.3785, 0.1267, 0.0351], ["Ge", 0.134, 0.8809, 0.0438], ["Ge", 0.3751, 0.6251, 0.0404], ["Ge", 0.6206, 0.3882, 0.0415], ["Ge", 0.8736, 0.1279, 0.0363], ["Ge", 0.6303, 0.8768, 0.0423], ["Ge", 0.8745, 0.626, 0.0443], ["Ge", 0.0095, 0.2415, 0.9961], ["Ge", 0.2739, 0.9697, 0.0002], ["Ge", 0.9959, 0.7609, 0.0103], ["Ge", 0.2732, 0.4846, 0.9999], ["Ge", 0.4876, 0.2835, 0.001], ["Ge", 0.7797, 0.9629, 0.0009], ["Ge", 0.4884, 0.7694, 0.0049], ["Ge", 0.7491, 0.5147, 0.0026], ["O", 0.6642, 0.5859, 0.8256], ["B", 0.8956, 0.9361, 0.7807], ["O", 0.0975, 0.1229, 0.6204], ["O", 0.6275, 0.7976, 0.5348], ["B", 0.6191, 0.5341, 0.5893], ["B", 0.2801, 0.3742, 0.4551], ["O", 0.8551, 0.5421, 0.8456], ["B", 0.3169, 0.4203, 0.8096], ["B", 0.0808, 0.5139, 0.7466], ["Al", 0.7719, 0.8734, 0.529], ["B", 0.3543, 0.0227, 0.65], ["B", 0.1019, 0.8355, 0.4516], ["B", 0.7586, 0.0545, 0.8129], ["O", 0.4741, 0.3679, 0.6485], ["O", 0.3801, 0.3828, 0.9832], ["O", 0.7195, 0.7442, 0.6784], ["O", 0.5692, 0.4637, 0.7288], ["O", 0.1612, 0.391, 0.451], ["O", 0.9651, 0.695, 0.8721], ["B", 0.4208, 0.8377, 0.6124], ["O", 0.3152, 0.3209, 0.6905], ["B", 0.8693, 0.358, 0.9505], ["B", 0.6282, 0.2379, 0.6893], ["O", 0.1352, 0.9106, 0.7261], ["O", 0.3407, 0.035, 0.8929], ["B", 0.1066, 0.0465, 0.9563], ["O", 0.9845, 0.9732, 0.8031], ["B", 0.665, 0.7007, 0.9519], ["O", 0.0835, 0.8124, 0.4881], ["O", 0.868, 0.5413, 0.6782], ["B", 0.3889, 0.9378, 0.8736], ["B", 0.4424, 0.9001, 0.7034], ["B", 0.1638, 0.4476, 0.5315], ["B", 0.7653, 0.0989, 0.5137], ["O", 0.1831, 0.3277, 0.5317], ["O", 0.5526, 0.7223, 0.9631], ["B", 0.7623, 0.8895, 0.9302], ["B", 0.7196, 0.359, 0.8968], ["B", 0.1714, 0.5443, 0.8404], ["B", 0.792, 0.7916, 0.5942], ["B", 0.9928, 0.1512, 0.6033], ["O", 0.8663, 0.3684, 0.4137], ["O", 0.3583, 0.8107, 0.7097], ["O", 0.0572, 0.1197, 0.8429], ["O", 0.6743, 0.1496, 0.6694], ["O", 0.5117, 0.4785, 0.5938], ["B", 0.0882, 0.4734, 0.4673], ["B", 0.8773, 0.5257, 0.7153], ["O", 0.0482, 0.8465, 0.9098], ["B", 0.1489, 0.0332, 0.5303], ["B", 0.2112, 0.6369, 0.5632], ["B", 0.2117, 0.2358, 0.5542], ["B", 0.6068, 0.761, 0.6966], ["O", 0.0985, 0.2254, 0.7887], ["B", 0.9593, 0.1386, 0.533], ["O", 0.8941, 0.8599, 0.9889], ["B", 0.2112, 0.162, 0.6166], ["O", 0.4774, 0.8441, 0.5787], ["O", 0.6761, 0.1013, 0.4881], ["O", 0.3906, 0.5718, 0.7233], ["B", 0.7423, 0.5172, 0.848], ["B", 0.1394, 0.1739, 0.8205], ["B", 0.4513, 0.4987, 0.4721], ["O", 0.8124, 0.3884, 0.9186], ["O", 0.1899, 0.9204, 0.5335], ["B", 0.3605, 0.2053, 0.8179], ["B", 0.1468, 0.815, 0.52], ["O", 0.5005, 0.1343, 0.9247], ["O", 0.7802, 0.486, 0.7351], ["O", 0.0571, 0.5166, 0.8501], ["O", 0.2057, 0.6544, 0.8334], ["O", 0.6845, 0.5507, 0.6212], ["O", 0.9285, 0.8701, 0.7498], ["O", 0.9841, 0.1881, 0.5673], ["B", 0.9629, 0.5854, 0.8561], ["B", 0.0375, 0.8878, 0.7377], ["B", 0.4261, 0.3108, 0.6779], ["O", 0.0945, 0.4965, 0.5042], ["B", 0.5579, 0.6207, 0.8279], ["O", 0.4104, 0.0139, 0.6844], ["B", 0.5532, 0.1209, 0.7969], ["O", 0.2937, 0.1224, 0.6418], ["B", 0.785, 0.8257, 0.6577], ["Al", 0.7788, 0.6162, 0.6496], ["O", 0.6735, 0.8195, 0.5991], ["B", 0.5817, 0.2194, 0.9296], ["B", 0.7876, 0.7614, 0.4656], ["O", 0.8199, 0.7672, 0.4283], ["O", 0.5921, 0.2682, 0.9645], ["O", 0.222, 0.1231, 0.5402], ["O", 0.4974, 0.5756, 0.4961], ["O", 0.2383, 0.2482, 0.5914], ["O", 0.3129, 0.1747, 0.7392], ["O", 0.5102, 0.9547, 0.8842], ["B", 0.5092, 0.5672, 0.7232], ["O", 0.558, 0.8657, 0.6915], ["O", 0.333, 0.4944, 0.7802], ["B", 0.3013, 0.5404, 0.7467], ["O", 0.3653, 0.9353, 0.6248], ["O", 0.5049, 0.2325, 0.6962], ["B", 0.6828, 0.4265, 0.7226], ["O", 0.5749, 0.6666, 0.7164], ["O", 0.853, 0.9225, 0.9076], ["O", 0.5048, 0.4626, 0.4394], ["O", 0.7587, 0.0193, 0.542], ["O", 0.0695, 0.6693, 0.9785], ["O", 0.3424, 0.4452, 0.4788], ["O", 0.8423, 0.7556, 0.6298], ["O", 0.7168, 0.9693, 0.956], ["B", 0.9636, 0.0653, 0.8275], ["O", 0.1865, 0.7664, 0.4342], ["O", 0.8182, 0.8586, 0.4849], ["O", 0.4221, 0.7324, 0.6314], ["O", 0.6494, 0.2628, 0.9017], ["O", 0.8938, 0.1434, 0.6243], ["O", 0.7244, 0.775, 0.9285], ["B", 0.2613, 0.2596, 0.7195], ["O", 0.2453, 0.4469, 0.8385], ["O", 0.6887, 0.4323, 0.8679], ["O", 0.5589, 0.1373, 0.7601], ["O", 0.338, 0.8555, 0.8541], ["O", 0.8002, 0.9379, 0.6627], ["O", 0.5631, 0.034, 0.4383], ["O", 0.0349, 0.9223, 0.4356], ["O", 0.8499, 0.0976, 0.8343], ["O", 0.1438, 0.1225, 0.4142], ["O", 0.0709, 0.4242, 0.7726], ["O", 0.3829, 0.8673, 0.9873], ["B", 0.4464, 0.4601, 0.6251], ["O", 0.0097, 0.5295, 0.4445], ["O", 0.8444, 0.4045, 0.9849], ["O", 0.2633, 0.6821, 0.5946], ["O", 0.0343, 0.0546, 0.5196], ["B", 0.346, 0.6459, 0.6195], ["O", 0.782, 0.967, 0.7866], ["O", 0.4561, 0.658, 0.8293], ["O", 0.228, 0.5491, 0.9578], ["O", 0.2531, 0.1692, 0.8304], ["O", 0.6252, 0.6364, 0.4069], ["O", 0.384, 0.3205, 0.8095], ["O", 0.1654, 0.7114, 0.5379], ["O", 0.3275, 0.2874, 0.4332], ["O", 0.3248, 0.7881, 0.7766], ["B", 0.6472, 0.1115, 0.4516], ["Al", 0.3218, 0.7453, 0.8223], ["O", 0.1506, 0.2999, 0.7282], ["O", 0.9608, 0.2812, 0.9508], ["O", 0.2066, 0.5167, 0.5594], ["O", 0.0074, 0.0327, 0.9355], ["O", 0.1186, 0.6528, 0.9143], ["Al", 0.443, 0.1031, 0.7297], ["O", 0.4491, 0.1251, 0.817], ["O", 0.863, 0.1713, 0.5124], ["B", 0.1083, 0.3134, 0.7636], ["O", 0.6512, 0.0983, 0.8184], ["Al", 0.6241, 0.6407, 0.5139], ["O", 0.386, 0.8858, 0.4135], ["B", 0.4581, 0.0507, 0.9016], ["B", 0.9693, 0.9336, 0.9169], ["B", 0.1394, 0.6276, 0.9504], ["O", 0.4363, 0.9461, 0.7445], ["B", 0.0434, 0.7327, 0.8982], ["O", 0.1975, 0.9684, 0.9574], ["Al", 0.7911, 0.0822, 0.6506], ["O", 0.9796, 0.5594, 0.7322], ["O", 0.7308, 0.668, 0.481], ["B", 0.3593, 0.8441, 0.7464], ["O", 0.7222, 0.5996, 0.9625], ["O", 0.1165, 0.1353, 0.9827], ["B", 0.5898, 0.8194, 0.5704], ["O", 0.6563, 0.5742, 0.5564], ["O", 0.6952, 0.1989, 0.4305], ["O", 0.6992, 0.3228, 0.7038], ["O", 0.3567, 0.5347, 0.6337], ["O", 0.1868, 0.5607, 0.7365], ["O", 0.8552, 0.8029, 0.5644]]}, "structure_after_r2scan": {"lattice_angstrom": [[11.361, 0.0, 0.0], [0.0, 11.361, 0.0], [0.0, 0.0, 36.02]], "sites_fractional": [["Ge", 0.0378, 0.0098, 0.3923], ["Ge", 0.2323, 0.2261, 0.3913], ["Ge", 0.9681, 0.4717, 0.3924], ["Ge", 0.2694, 0.7916, 0.3928], ["Ge", 0.4882, 0.9869, 0.3919], ["Ge", 0.7636, 0.26, 0.392], ["Ge", 0.5209, 0.5189, 0.3928], ["Ge", 0.7336, 0.7225, 0.3896], ["Ge", 0.121, 0.3714, 0.3558], ["Ge", 0.3772, 0.1248, 0.3537], ["Ge", 0.1344, 0.8803, 0.3491], ["Ge", 0.3686, 0.6267, 0.3587], ["Ge", 0.6252, 0.3746, 0.3545], ["Ge", 0.879, 0.116, 0.3576], ["Ge", 0.6278, 0.8733, 0.355], ["Ge", 0.875, 0.6183, 0.3527], ["Ge", 0.9979, 0.2459, 0.3159], ["Ge", 0.2563, 0.0057, 0.3123], ["Ge", 0.0008, 0.7489, 0.3151], ["Ge", 0.2474, 0.5003, 0.317], ["Ge", 0.5005, 0.2514, 0.3151], ["Ge", 0.7511, 0.9994, 0.316], ["Ge", 0.4969, 0.7483, 0.3166], ["Ge", 0.7488, 0.4971, 0.3138], ["Ge", 0.125, 0.125, 0.276], ["Ge", 0.375, 0.375, 0.276], ["Ge", 0.125, 0.625, 0.276], ["Ge", 0.375, 0.875, 0.276], ["Ge", 0.625, 0.125, 0.276], ["Ge", 0.875, 0.375, 0.276], ["Ge", 0.625, 0.625, 0.276], ["Ge", 0.875, 0.875, 0.276], ["Ge", 0.0, 0.0, 0.2366], ["Ge", 0.25, 0.25, 0.2366], ["Ge", 0.0, 0.5, 0.2366], ["Ge", 0.25, 0.75, 0.2366], ["Ge", 0.5, 0.0, 0.2366], ["Ge", 0.75, 0.25, 0.2366], ["Ge", 0.5, 0.5, 0.2366], ["Ge", 0.75, 0.75, 0.2366], ["Ge", 0.125, 0.375, 0.1971], ["Ge", 0.375, 0.125, 0.1971], ["Ge", 0.125, 0.875, 0.1971], ["Ge", 0.375, 0.625, 0.1971], ["Ge", 0.625, 0.375, 0.1971], ["Ge", 0.875, 0.125, 0.1971], ["Ge", 0.625, 0.875, 0.1971], ["Ge", 0.875, 0.625, 0.1971], ["Ge", 0.0, 0.25, 0.1577], ["Ge", 0.25, 0.0, 0.1577], ["Ge", 0.0, 0.75, 0.1577], ["Ge", 0.25, 0.5, 0.1577], ["Ge", 0.5, 0.25, 0.1577], ["Ge", 0.75, 0.0, 0.1577], ["Ge", 0.5, 0.75, 0.1577], ["Ge", 0.75, 0.5, 0.1577], ["Ge", 0.125, 0.125, 0.1183], ["Ge", 0.375, 0.375, 0.1183], ["Ge", 0.125, 0.625, 0.1183], ["Ge", 0.375, 0.875, 0.1183], ["Ge", 0.625, 0.125, 0.1183], ["Ge", 0.875, 0.375, 0.1183], ["Ge", 0.625, 0.625, 0.1183], ["Ge", 0.875, 0.875, 0.1183], ["Ge", 0.9974, 0.0065, 0.0787], ["Ge", 0.2486, 0.2477, 0.0765], ["Ge", 0.0034, 0.4954, 0.0788], ["Ge", 0.2495, 0.7486, 0.08], ["Ge", 0.5005, 0.0038, 0.0778], ["Ge", 0.7479, 0.2524, 0.0771], ["Ge", 0.4955, 0.5062, 0.0804], ["Ge", 0.7485, 0.7496, 0.0814], ["Ge", 0.1221, 0.3725, 0.0358], ["Ge", 0.3759, 0.1244, 0.0353], ["Ge", 0.1316, 0.882, 0.0432], ["Ge", 0.3707, 0.6241, 0.0394], ["Ge", 0.6197, 0.3888, 0.0411], ["Ge", 0.8721, 0.1266, 0.0357], ["Ge", 0.6289, 0.8727, 0.0414], ["Ge", 0.8745, 0.6258, 0.0444], ["Ge", 0.0054, 0.2389, 0.9952], ["Ge", 0.2739, 0.9679, 0.9998], ["Ge", 0.9942, 0.7617, 0.0103], ["Ge", 0.2705, 0.48, 0.9992], ["Ge", 0.4837, 0.282, 0.0023], ["Ge", 0.7796, 0.9608, 0.0013], ["Ge", 0.4851, 0.7666, 0.0041], ["Ge", 0.748, 0.5171, 0.0028], ["O", 0.6199, 0.6216, 0.8422], ["B", 0.8417, 0.999, 0.7666], ["O", 0.0484, 0.1426, 0.6259], ["O", 0.564, 0.7953, 0.5297], ["B", 0.5662, 0.5258, 0.5842], ["B", 0.2584, 0.3684, 0.4512], ["O", 0.8143, 0.5536, 0.8487], ["B", 0.255, 0.4384, 0.8051], ["B", 0.9855, 0.5216, 0.7446], ["Al", 0.7051, 0.879, 0.5249], ["B", 0.299, 0.0211, 0.6448], ["B", 0.0852, 0.8323, 0.4481], ["B", 0.7037, 0.0977, 0.8044], ["O", 0.4186, 0.3629, 0.6396], ["O", 0.3779, 0.379, 0.9825], ["O", 0.6426, 0.7296, 0.6709], ["O", 0.4695, 0.4628, 0.7247], ["O", 0.1397, 0.3843, 0.4465], ["O", 0.9334, 0.6951, 0.8777], ["B", 0.355, 0.8329, 0.6073], ["O", 0.2586, 0.3222, 0.6814], ["B", 0.8584, 0.3541, 0.9508], ["B", 0.5697, 0.2403, 0.6897], ["O", 0.0689, 0.9585, 0.7005], ["O", 0.3233, 0.0644, 0.8894], ["B", 0.1072, 0.0461, 0.9554], ["O", 0.9304, 0.0226, 0.7906], ["B", 0.6605, 0.701, 0.9518], ["O", 0.0518, 0.7945, 0.4824], ["O", 0.7985, 0.5391, 0.6785], ["B", 0.3539, 0.9636, 0.8686], ["B", 0.3787, 0.8999, 0.6993], ["B", 0.1048, 0.4407, 0.5278], ["B", 0.6943, 0.1103, 0.5173], ["O", 0.1187, 0.3203, 0.5275], ["O", 0.5458, 0.7116, 0.9623], ["B", 0.7585, 0.8906, 0.9307], ["B", 0.6952, 0.3628, 0.9003], ["B", 0.1348, 0.567, 0.8404], ["B", 0.725, 0.7822, 0.5889], ["B", 0.9394, 0.1596, 0.6104], ["O", 0.8646, 0.3664, 0.4086], ["O", 0.2875, 0.818, 0.707], ["O", 0.0005, 0.1486, 0.8375], ["O", 0.6313, 0.1482, 0.6769], ["O", 0.452, 0.4829, 0.5862], ["B", 0.0678, 0.4719, 0.4604], ["B", 0.7851, 0.5393, 0.7158], ["O", 0.0383, 0.8341, 0.9146], ["B", 0.0593, 0.0245, 0.5346], ["B", 0.1293, 0.6286, 0.5622], ["B", 0.1422, 0.2302, 0.5514], ["B", 0.5251, 0.7452, 0.6857], ["O", 0.0659, 0.2363, 0.7819], ["B", 0.8819, 0.1459, 0.5436], ["O", 0.8928, 0.8577, 0.987], ["B", 0.1601, 0.1714, 0.6151], ["O", 0.4122, 0.8411, 0.5737], ["O", 0.6213, 0.1238, 0.4875], ["O", 0.2906, 0.5736, 0.7162], ["B", 0.7021, 0.5385, 0.8574], ["B", 0.0908, 0.1949, 0.8168], ["B", 0.426, 0.4964, 0.4671], ["O", 0.7941, 0.3828, 0.9201], ["O", 0.0983, 0.9113, 0.535], ["B", 0.3041, 0.2266, 0.8133], ["B", 0.0727, 0.8041, 0.5192], ["O", 0.4976, 0.1187, 0.9252], ["O", 0.6739, 0.5176, 0.7312], ["O", 0.0179, 0.5348, 0.8435], ["O", 0.1695, 0.6786, 0.8374], ["O", 0.6285, 0.5258, 0.617], ["O", 0.8702, 0.9506, 0.7322], ["O", 0.9245, 0.2016, 0.575], ["B", 0.9248, 0.5949, 0.857], ["B", 0.976, 0.953, 0.717], ["B", 0.3695, 0.308, 0.6692], ["O", 0.0604, 0.4951, 0.4972], ["B", 0.5163, 0.6562, 0.835], ["O", 0.3538, 0.0123, 0.6793], ["B", 0.4951, 0.1446, 0.7899], ["O", 0.2518, 0.1258, 0.6353], ["B", 0.7114, 0.8117, 0.6515], ["Al", 0.7148, 0.6014, 0.6453], ["O", 0.6055, 0.8047, 0.5943], ["B", 0.5705, 0.2112, 0.9305], ["B", 0.7547, 0.7671, 0.4651], ["O", 0.8072, 0.7575, 0.4303], ["O", 0.5847, 0.2574, 0.9652], ["O", 0.1373, 0.1147, 0.5396], ["O", 0.4662, 0.5801, 0.4896], ["O", 0.1813, 0.249, 0.587], ["O", 0.2511, 0.177, 0.7303], ["O", 0.4757, 0.9562, 0.879], ["B", 0.4083, 0.5612, 0.7133], ["O", 0.4896, 0.8562, 0.6868], ["O", 0.2344, 0.5094, 0.7753], ["B", 0.2034, 0.5496, 0.7412], ["O", 0.3016, 0.9298, 0.621], ["O", 0.4453, 0.2299, 0.6884], ["B", 0.5885, 0.4409, 0.7197], ["O", 0.476, 0.6442, 0.6957], ["O", 0.8495, 0.9227, 0.9078], ["O", 0.4842, 0.4571, 0.4356], ["O", 0.6774, 0.0189, 0.5411], ["O", 0.086, 0.671, 0.9825], ["O", 0.3181, 0.443, 0.4743], ["O", 0.7741, 0.7421, 0.6245], ["O", 0.7157, 0.9707, 0.9565], ["B", 0.9079, 0.1005, 0.8197], ["O", 0.1789, 0.7719, 0.4326], ["O", 0.7564, 0.8761, 0.4807], ["O", 0.3555, 0.7264, 0.6255], ["O", 0.6292, 0.2628, 0.9016], ["O", 0.8445, 0.1328, 0.6315], ["O", 0.7133, 0.7791, 0.9279], ["B", 0.2058, 0.2676, 0.7119], ["O", 0.2127, 0.4719, 0.8385], ["O", 0.6535, 0.45, 0.8766], ["O", 0.4975, 0.1478, 0.7527], ["O", 0.29, 0.8948, 0.8475], ["O", 0.7253, 0.9238, 0.6567], ["O", 0.5487, 0.0568, 0.4309], ["O", 0.0219, 0.9231, 0.4328], ["O", 0.7943, 0.1302, 0.8276], ["O", 0.132, 0.1216, 0.4096], ["O", 0.9839, 0.4183, 0.7646], ["O", 0.3843, 0.8684, 0.9858], ["B", 0.388, 0.4573, 0.6173], ["O", 0.0036, 0.5363, 0.4358], ["O", 0.8422, 0.4067, 0.9847], ["O", 0.1917, 0.6767, 0.5912], ["O", 0.9405, 0.0475, 0.5312], ["B", 0.2792, 0.6396, 0.6142], ["O", 0.7278, 0.0257, 0.7739], ["O", 0.4184, 0.6925, 0.8252], ["O", 0.2189, 0.5355, 0.9561], ["O", 0.2014, 0.1925, 0.83], ["O", 0.6129, 0.6376, 0.4047], ["O", 0.3208, 0.3389, 0.8003], ["O", 0.0703, 0.7021, 0.5395], ["O", 0.3103, 0.2823, 0.4304], ["O", 0.2604, 0.8026, 0.7742], ["B", 0.6264, 0.1278, 0.4496], ["Al", 0.2763, 0.7717, 0.8208], ["O", 0.1023, 0.3208, 0.7222], ["O", 0.9481, 0.2751, 0.9501], ["O", 0.1303, 0.5079, 0.5584], ["O", 0.0085, 0.0301, 0.9342], ["O", 0.0864, 0.6325, 0.917], ["Al", 0.382, 0.1058, 0.7232], ["O", 0.392, 0.1469, 0.8102], ["O", 0.7862, 0.1868, 0.5249], ["B", 0.0528, 0.3231, 0.7569], ["O", 0.5954, 0.1379, 0.8114], ["Al", 0.5869, 0.6407, 0.5108], ["O", 0.3805, 0.8881, 0.41], ["B", 0.4408, 0.0544, 0.8995], ["B", 0.9652, 0.929, 0.9185], ["B", 0.1306, 0.6163, 0.9519], ["O", 0.38, 0.9498, 0.7397], ["B", 0.0193, 0.7221, 0.9028], ["O", 0.2, 0.9704, 0.9563], ["Al", 0.7353, 0.0723, 0.6549], ["O", 0.8773, 0.5709, 0.738], ["O", 0.7052, 0.6735, 0.4828], ["B", 0.2974, 0.8527, 0.7435], ["O", 0.7272, 0.6064, 0.9628], ["O", 0.1148, 0.1364, 0.9809], ["B", 0.524, 0.8129, 0.5653], ["O", 0.6117, 0.5715, 0.5531], ["O", 0.7057, 0.2026, 0.4335], ["O", 0.624, 0.3379, 0.7032], ["O", 0.2953, 0.5271, 0.6266], ["O", 0.0876, 0.5738, 0.7328], ["O", 0.7876, 0.8033, 0.5596]]}, "definitions": "The barrier for holes is the channel's valence edge less the insulator's, and that for electrons is the insulator's conduction edge less the channel's. By our own rule, the glass's valence edge passes over one filled level for every 20 anions, which in oxides usually puts it 0.2 to 0.7 eV under the highest, and with nitrogen can put it further. Its conduction edge passes over up to as many empty levels that are spread over fewer than ten atoms.", "run_times": ["r²SCAN and HSE06 on the channel's crystal in our DFT code (8 atoms): 44 s on 16 vCPUs (Intel Xeon).", "melt, quench and vibrations of the glass with PET-MAD, 6 runs (130 atoms): 1,109 to 1,446 s each on 4 vCPUs (Intel Xeon).", "r²SCAN relaxation of the glass in our DFT code, 6 runs (130 atoms): 233 to 2,054 s each on 16 vCPUs (AMD EPYC, Intel Xeon).", "levels of the glass in our DFT code, once with HSE06 and twice with dielectric-dependent PBE0, 6 runs (130 atoms): 219 to 491 s each on 16 vCPUs (AMD EPYC, Intel Xeon).", "melt and quench of the insulator on the channel with PET-MAD, 10 runs (264 atoms): 1,497 to 3,263 s each on 16 vCPUs (AMD EPYC).", "r²SCAN relaxation of the stack in our DFT code, 10 runs (264 atoms): 320 to 585 s each on 16 vCPUs (AMD EPYC, Intel Xeon)."]}